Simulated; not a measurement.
{"formula": "Cu2FeBr6", "space_group": "C2/c", "property": "relaxed structure and formation energy", "method": {"name": "r²SCAN+U+rVV10 (U = 3 eV on Cu and 2.5 eV on Fe)", "program": "dft", "known_error": "On oxides, oxysalts and halides of mono- and divalent Cu in our tests, each left out of the fit of its elements' energies, it missed measured formation enthalpies by 0.02 eV per atom on average. Its competing phases and elements may have used any of our builds. Put on one zero, their energies agreed within 0.13 meV per atom in nine of ten, but about one magnetic run in fifty ended in another state."}, "notes": ["DFT took every step of the relaxation. No distortion of lower symmetry was looked for, except any that an order of spins or orbitals brings, so the crystal may be unstable against one.", "The hull is built from a list of measured and predicted phases of these elements, in the same method. Most of those were relaxed by a learned potential and then loosely by DFT, which in a few left the potential's cell as it was.", "The energies of the metals with a U, and of O₂, F₂ and Cl₂, each have a shift that is fitted to measured formation enthalpies.", "A label such as Br1 counts that element's sites, in the structure's order.", "The formation energy is relative to Cu's fitted energy, Fe's fitted energy and solid Br₂.", "Our list of phases has no other structure of this formula, so none was compared.", "r²SCAN+U+rVV10 can choose the wrong magnetic order, or give one to a crystal that really has none."], "caution": "Some of these results are doubtful; see the notes after them.", "structure": {"cell": {"a": 13.23, "b": 14.599, "c": 5.96, "beta": 119.99}, "sites": [["Cu", "8f", 0.1848, 0.0797, 0.3233], ["Fe", "4e", 0, 0.315, 0.25], ["Br", "8f", 0.1141, 0.4069, 0.6183], ["Br", "8f", 0.1223, 0.232, 0.1387], ["Br", "8f", 0.141, 0.0725, 0.6617]], "relaxed_in": "r²SCAN+U+rVV10 (U = 3 eV on Cu and 2.5 eV on Fe)", "before_relaxation": {"source": "a calculated one from the Alexandria database", "space_group": "C2/c", "cell": {"a": 13.673, "b": 14.157, "c": 6.772, "beta": 114.44}, "sites": [["Cu", "8f", 0.2089, 0.0712, 0.3822], ["Fe", "4e", 0, 0.2949, 0.25], ["Br", "8f", 0.1011, 0.3908, 0.5517], ["Br", "8f", 0.1129, 0.2025, 0.1403], ["Br", "8f", 0.1747, 0.0757, 0.6979]]}}, "values": {"formation_energy_eV_per_atom": -0.496, "energy_above_hull_meV_per_atom": 84, "band_gap_eV": 0.0, "states_at_fermi_level_per_eV_per_atom": 0.27, "unenhanced_sommerfeld_coefficient_mJ_per_K2_per_mol_of_atoms": 0.64, "density_g_per_cm3": 4.41, "volume_Å3_per_atom": 27.69, "magnetic_order": "ferromagnetic", "kind_of_order_is_decided_in_this_method": false, "net_moment_μB_per_formula_unit": 4.0, "dimensions_of_bonding": 3, "is_polar": false, "nearest_neighbours_Å": {"Cu–Br": 2.36, "Fe–Br": 2.36}, "neighbours": {"Cu": "4 Br at 2.36 to 2.51 Å [CuBr₄, with angles of 95 to 135°]", "Fe": "4 Br (2 at 2.36 and 2 at 2.37 Å) [FeBr₄ tetrahedron, angles 104 to 118°]", "Br1": "1 Fe at 2.36 Å and 1 Cu at 2.51 Å (Fe–Br–Cu 108°)", "Br2": "1 Fe at 2.37 Å and 1 Cu at 2.43 Å (Fe–Br–Cu 118°)", "Br3": "2 Cu at 2.36 and 2.38 Å (106° apart)"}, "shortest_distances_of_other_pairs_Å": {"Cu–Cu": 3.78, "Cu–Fe": 3.95}, "lowest_mixture_of_other_formulas": [{"formula": "CuBr2", "space_group": "C2/m", "share_of_atoms": 0.667, "formation_energy_eV_per_atom": -0.451, "structure_is_from": "the Materials Project"}, {"formula": "FeBr2", "space_group": "P-3m1", "share_of_atoms": 0.333, "formation_energy_eV_per_atom": -0.838, "structure_is_from": "the Materials Project"}], "energy_above_that_mixture_meV_per_atom": 84, "lower_form_from_a_second_start": {"space_group": "P-1", "cell": {"a": 6.216, "b": 9.379, "c": 9.409, "alpha": 85.73, "beta": 73.15, "gamma": 73.46}, "sites": [["Cu", "2i", 0.0707, 0.302, 0.3091], ["Cu", "2i", 0.2448, 0.8049, 0.8004], ["Fe", "2i", 0.0031, 0.7469, 0.2495], ["Br", "2i", 0.1578, 0.4509, 0.7596], ["Br", "2i", 0.1618, 0.1227, 0.1241], ["Br", "2i", 0.166, 0.7576, 0.4451], ["Br", "2i", 0.3345, 0.0454, 0.7147], ["Br", "2i", 0.3351, 0.7147, 0.039], ["Br", "2i", 0.406, 0.3466, 0.3519]]}}, "notes_on_the_results": {"notes": ["The states at the Fermi level are averaged over about 0.1 eV. Its bands overlap so little that this average may be what gives it most of them, so they and the Sommerfeld coefficient are only rough.", "A second start reached a lower form with another magnetic state, so the kind of order isn't decided.", "The crystal's relaxation moved far from the starting structure.", "Through its 4 Br, Cu shares corners with 2 Cu (Cu–Br–Cu 106°) and 2 Fe. Through its 4 Br, Fe shares corners with 4 Cu.", "Started from a learned potential's guess instead, DFT relaxes the crystal into another form, with space group P-1 and 27.96 Å³ per atom, which is 4 meV per atom lower. That form is antiferromagnetic, with moments of up to 3.87 μB within atomic spheres.", "Neighbours in that form: Cu1 and Cu2 have 4 Br at 2.33 to 2.50 Å and 1 Cu at 2.89 Å [CuBr₄, with angles of 95 to 149°]. Fe has 4 Br (2 at 2.36, 1 at 2.37 and 1 at 2.38 Å) [FeBr₄ tetrahedron, angles 101 to 124°]. Br1, Br3, Br4 and Br5 have 1 Fe at 2.36 to 2.38 Å and 1 Cu at 2.48 to 2.50 Å (Fe–Br–Cu 114 to 115°). Br2 has 2 Cu at 2.33 and 2.35 Å (76° apart). Br6 has 2 Cu at 2.35 and 2.39 Å (112° apart).", "The other values and the later notes are of the crystal, and not of that form.", "The magnetic order is undecided, since the lowest states are too close to rank with confidence.", "Occupations of the d shells' natural orbitals, out of 1 for each spin, with U = 3 eV on Cu and 2.5 eV on Fe: Cu, majority 1.00 × 2, 0.99 × 3 and minority 1.00 × 2, 0.99 × 2, 0.76; Fe, majority 1.00 × 5 and minority 0.28 × 2, 0.24, 0.14, 0.12.", "The electrons with a U may settle in several states, and this is the lowest that a search found in this cell.", "Any gap is under 0.05 eV, as the valence and conduction bands touch or nearly do.", "The crystal comes out as a metal with its U, which suits insulators: a U favours moments, and an order of charges or orbitals that would open a gap can be missed."]}, "run_times": {"relaxation_and_ground_state": ["The learned potential PET-OMat, first guess at the structure, which DFT may not use (18 atoms): 11 s on 4 vCPUs (Intel Xeon).", "r²SCAN+U+rVV10 single point, 93 runs: from 7 s (18 atoms, 24 k-points, spin-polarised) to 3.7 min (18 atoms, 216 k-points, spin-polarised) on 16 vCPUs, summing to 68 min.", "r²SCAN+U+rVV10 single point, 2 runs (18 atoms, 12 k-points, spin-polarised, light settings): 26 to 34 s each on 4 vCPUs (Intel Xeon).", "r²SCAN+U+rVV10 search for the lowest filling of the orbitals, 6 runs (18 atoms, spin-polarised, light settings): from 66 s (6 k-points) to 53 min (9 k-points) on 4 vCPUs (Intel Xeon), summing to 70 min.", "r²SCAN+U+rVV10 relaxation, 26 runs (spin-polarised): from 18 s (18 atoms, 36 k-points, 2 steps) to 5.9 min (18 atoms, 81 k-points, 12 steps) on 16 vCPUs, summing to 37 min.", "r²SCAN+U+rVV10 single point with band energies, 4 runs (18 atoms, 216 k-points, spin-polarised): from 51 s (bands at 34 k-points) to 5.9 min (bands at 158 k-points) on 16 vCPUs, summing to 9.3 min.", "Together these used 35 vCPU-hours."]}}